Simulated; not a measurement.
{"material": "amorphous Zn₇₀Ga₁₆Sn₁₄ oxide", "family": "amorphous oxide semiconductors", "design": {"base": "Zn", "second": "Sn", "second_percent": 14, "third": "Ga", "third_percent": 16, "fourth": null, "fourth_percent": 0}, "nominal_atomic_percent": {"Ga": 7.21, "O": 54.95, "Sn": 6.31, "Zn": 31.53}, "method": "One cell of this glass, which learned potentials quenched from the melt and DFT then relaxed. One cell's values scatter about the glass's. Springs kept the hot anions from pairing. So fast a quench leaves more disorder than a real glass has, and the composition may really crystallise or unmix. VASP then calculated the cells in r²SCAN+rVV10 at one k-point, without spin. A cell counts as relaxed if no force is over 0.15 eV/Å. A learned potential proposes how the ions follow a strain or a field, and directions in which it slides are pinned. That can leave one cell's modulus a fifth too high. The moduli are Voigt's averages, an upper bound. Neighbours are counted within 1.32 times the cation's usual distance to its three nearest anions, and their means are over the cations. The mean bond length averages each kind of bond's median. The formation energy is from the elements' crystals and molecules, whose runs had their own cutoff and k-meshes, with no correction. The electrons' responses are plain r²SCAN's. ε∞ is from our DFT code, by perturbation theory on a 3×3×3 mesh, with the cells as VASP had relaxed them. The ions' part of κ is VASP's, with Born charges from a finite field at one k-point. The spectrum is VASP's, of independent electrons on a 3×3×3 mesh, with the empty bands raised by HSE06's shift. Tauc's line is fitted where α is 30,000 to 200,000 per cm, and no gap is given where it ends well below the cells' lowest transitions. The index is at 633 nm, from our DFT code's ε∞, with that spectrum's dispersion.", "check_against_measurements": {"summary": "Against measurements on dense films and bulk glasses of oxides and oxynitrides, this method's mean error, and its root-mean-square error in a change, were: density 1% low and 5% (45 cases); Young's modulus 18% low and 21% (29 cases); index 1% high and 3% (34 cases); dielectric constant κ 3% low and 37% (76 cases); Tauc gap 13% low and 23% (31 cases, and 1 with no value). Over amorphous materials of all sorts, they were 1% high and 2% for 50 bond lengths, and 1% high and 13% for 53 coordination numbers. No formation energy or thermal conductivity was compared. Those cases had ε∞ from VASP's finite field at one k-point, so the index and κ with our DFT code's ε∞ haven't been compared with measurements.", "properties": {"density": {"bar": "met", "least_change_taken_as_resolved": "12%"}, "Young's modulus": {"bar": "missed, with an error in a change of 21% (23% among films), against a bar of 11% and 64% for predicting no change", "least_change_taken_as_resolved": "26%"}, "refractive index": {"bar": "missed, with an error in a change of 4.1% among films, against a bar of 3.5% and 19% for predicting no change", "least_change_taken_as_resolved": "7%"}, "dielectric constant κ": {"bar": "missed, with an error in a change of 37% (45% among films), against a bar of 15% and 90% for predicting no change", "least_change_taken_as_resolved": "57%"}, "mean bond length": {"bar": "missed, with an error in a change of 2.7% among films, against a bar of 2% and 22% for predicting no change", "least_change_taken_as_resolved": "4%"}, "mean coordination number": {"bar": "missed, with an error in a change of 13% (15% among films), against a bar of 10% and 69% for predicting no change", "least_change_taken_as_resolved": "17%"}}}, "atoms_in_the_cell": {"Ga": 8, "O": 56, "Sn": 6, "Zn": 32}, "density_g_per_cm3": 5.663, "youngs_modulus_gpa": 107.264, "mean_coordination": 4.457, "mean_bond_length_angstrom": 1.983, "formation_energy_ev_per_atom": -1.681, "static_dielectric_constant": 11.79, "refractive_index": 2.064, "bulk_modulus_gpa": 103.039, "shear_modulus_gpa": 40.431, "electronic_dielectric_constant": 4.055, "hse06_gap_between_levels_at_gamma_ev": 2.597, "failures": [], "structure_from_the_learned_potential": {"cubic_cell_side_angstrom": 10.81, "positions_angstrom": {"Ga": [[3.626, 1.05, 2.607], [8.731, 6.816, 5.145], [10.1, 4.525, 10.606], [7.157, 2.636, 6.657], [6.388, 0.853, 0.758], [10.687, 4.522, 3.102], [0.517, 10.042, 6.312], [8.705, 2.517, 1.594]], "O": [[2.608, 2.12, 1.562], [9.65, 6.521, 6.851], [5.133, 4.052, 0.071], [5.931, 8.174, 3.313], [7.665, 3.806, 2.385], [10.083, 2.741, 2.998], [7.594, 2.197, 10.769], [0.917, 0.673, 5.218], [3.412, 4.708, 8.683], [2.785, 5.393, 0.828], [0.802, 8.462, 5.372], [9.024, 10.684, 10.198], [9.878, 9.81, 7.43], [10.12, 2.719, 0.298], [3.45, 1.941, 4.246], [10.762, 10.392, 2.583], [5.158, 1.374, 10.182], [4.624, 1.3, 6.969], [0.566, 8.117, 9.361], [8.494, 8.441, 0.987], [3.293, 7.669, 10.467], [6.165, 3.579, 7.859], [3.429, 7.186, 3.9], [2.414, 2.762, 6.793], [5.473, 6.435, 8.781], [5.016, 7.483, 6.197], [1.959, 10.514, 7.366], [6.13, 6.401, 0.62], [8.006, 1.311, 7.63], [0.832, 4.849, 6.839], [7.738, 10.781, 4.903], [2.52, 7.302, 7.232], [10.171, 5.351, 1.461], [10.46, 2.962, 8.43], [9.109, 7.977, 3.687], [7.78, 8.337, 6.058], [5.435, 1.274, 2.336], [8.712, 4.901, 9.376], [3.67, 9.967, 9.247], [2.219, 2.333, 9.697], [3.555, 10.011, 4.915], [1.606, 4.635, 3.674], [7.966, 7.729, 8.95], [7.119, 5.881, 4.846], [4.885, 4.922, 3.127], [8.585, 3.695, 6.165], [3.339, 10.078, 1.926], [1.123, 0.004, 10.689], [9.68, 5.373, 4.343], [6.541, 9.799, 8.13], [4.126, 4.769, 5.724], [7.994, 0.81, 2.071], [6.528, 2.695, 4.9], [0.777, 7.864, 1.751], [0.712, 5.219, 9.691], [6.127, 9.774, 0.473]], "Sn": [[9.657, 4.571, 7.506], [1.6, 3.79, 8.482], [4.283, 5.865, 10.359], [5.244, 6.413, 4.512], [2.949, 0.87, 5.913], [7.991, 10.272, 6.823]], "Zn": [[1.025, 1.867, 0.536], [6.866, 1.209, 3.702], [2.141, 4.122, 5.397], [0.84, 6.778, 6.434], [3.768, 2.669, 0.115], [9.067, 1.707, 9.39], [1.434, 6.753, 0.179], [9.645, 7.181, 1.831], [5.11, 0.259, 8.514], [6.29, 3.031, 9.641], [9.182, 10.207, 1.424], [7.569, 9.344, 9.94], [10.614, 9.816, 9.71], [6.412, 7.841, 7.544], [4.216, 9.394, 0.176], [7.463, 9.02, 4.158], [6.659, 8.063, 1.492], [0.177, 8.658, 3.573], [9.752, 7.781, 8.352], [0.046, 1.185, 3.653], [4.091, 6.059, 7.334], [4.35, 3.295, 7.296], [4.781, 3.376, 4.365], [7.999, 4.187, 4.276], [2.947, 5.615, 2.698], [6.163, 4.66, 1.655], [3.177, 8.356, 5.76], [2.5, 8.448, 8.772], [7.223, 6.139, 9.745], [4.093, 8.972, 3.322], [2.292, 0.487, 9.144], [1.449, 9.665, 1.403]]}}, "structure_relaxed_by_dft": {"cubic_cell_side_angstrom": 10.768, "positions_angstrom": {"Ga": [[3.584, 1.038, 2.612], [8.698, 6.81, 5.137], [10.046, 4.495, 10.549], [7.089, 2.602, 6.617], [6.352, 0.858, 0.764], [10.647, 4.51, 3.086], [0.523, 10.014, 6.299], [8.667, 2.503, 1.592]], "O": [[2.553, 2.11, 1.577], [9.596, 6.474, 6.858], [5.107, 4.044, 0.072], [5.921, 8.149, 3.319], [7.639, 3.807, 2.382], [10.033, 2.736, 2.997], [7.547, 2.206, 10.737], [0.929, 0.679, 5.202], [3.392, 4.699, 8.648], [2.737, 5.332, 0.803], [0.801, 8.425, 5.356], [8.98, 10.652, 10.163], [9.876, 9.805, 7.468], [10.074, 2.691, 0.291], [3.404, 1.959, 4.239], [10.754, 10.365, 2.548], [5.107, 1.382, 10.149], [4.669, 1.314, 6.929], [0.569, 8.072, 9.385], [8.466, 8.401, 0.967], [3.274, 7.645, 10.465], [6.167, 3.629, 7.821], [3.407, 7.178, 3.881], [2.428, 2.741, 6.778], [5.43, 6.43, 8.746], [4.986, 7.483, 6.171], [1.986, 10.464, 7.346], [6.095, 6.385, 0.612], [7.939, 1.306, 7.638], [0.824, 4.8, 6.776], [7.767, 0.002, 4.911], [2.478, 7.275, 7.21], [10.12, 5.329, 1.443], [10.427, 2.915, 8.379], [9.079, 7.961, 3.666], [7.765, 8.321, 6.045], [5.396, 1.29, 2.345], [8.656, 4.842, 9.306], [3.696, 9.909, 9.198], [2.207, 2.337, 9.667], [3.559, 9.989, 4.888], [1.612, 4.616, 3.641], [7.934, 7.67, 8.93], [7.09, 5.847, 4.868], [4.855, 4.929, 3.094], [8.577, 3.587, 6.096], [3.311, 10.036, 1.906], [1.121, 10.749, 10.59], [9.667, 5.372, 4.352], [6.531, 9.748, 8.122], [4.109, 4.766, 5.692], [7.961, 0.792, 2.072], [6.467, 2.69, 4.867], [0.792, 7.805, 1.776], [0.681, 5.21, 9.612], [6.106, 9.736, 0.492]], "Sn": [[9.612, 4.505, 7.433], [1.591, 3.773, 8.433], [4.252, 5.848, 10.324], [5.219, 6.389, 4.505], [2.965, 0.874, 5.903], [7.99, 10.229, 6.831]], "Zn": [[1.0, 1.822, 0.525], [6.85, 1.204, 3.696], [2.139, 4.073, 5.349], [0.812, 6.733, 6.394], [3.72, 2.699, 0.146], [9.02, 1.707, 9.358], [1.405, 6.73, 0.163], [9.606, 7.153, 1.829], [5.126, 0.27, 8.488], [6.242, 3.02, 9.591], [9.171, 10.17, 1.398], [7.548, 9.288, 9.925], [10.565, 9.839, 9.522], [6.385, 7.808, 7.519], [4.211, 9.356, 0.183], [7.45, 9.017, 4.146], [6.638, 8.026, 1.502], [0.192, 8.644, 3.556], [9.745, 7.578, 8.473], [0.068, 1.19, 3.633], [4.062, 6.056, 7.303], [4.349, 3.313, 7.269], [4.745, 3.372, 4.293], [7.974, 4.166, 4.263], [2.917, 5.641, 2.664], [6.144, 4.647, 1.643], [3.129, 8.329, 5.725], [2.496, 8.423, 8.747], [7.172, 6.07, 9.687], [4.09, 8.947, 3.295], [2.352, 0.501, 9.118], [1.439, 9.594, 1.335]]}}, "run_times": ["r²SCAN response to a field in our DFT code, 4 runs (98 to 102 atoms): 27 to 31 s each on one H100."]}